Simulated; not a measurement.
{"formula": "CaSO4", "space_group": "P6_222", "property": "orbital make-up of the electronic states", "method": {"name": "r²SCAN, with Löwdin's projections of the states", "program": "our DFT code", "known_error": "In our tests on 61 crystals, our DFT code and VASP agreed within 0.05 eV on a centre and 1 point on a share nine times in ten, but another choice of orbitals often changes a share by 10 to 60% of itself, and typically moves a centre by 0.1 eV, or by 0.3 for an early metal's d and 0.7 for a metal's p."}, "notes": ["Our DFT code projects the states on free atoms' orbitals, made orthogonal by Löwdin's method, and our own script averages over energy, so counts and shares are approximate.", "A shell's centre is the mean energy of the middle 80% of its filled states, over all its element's atoms, and its marks are the means around their 10% and 90% points. Its count includes its share of the bonds, so a formally empty shell has one too.", "What a shell has below the lowest energy that is counted, as in the 2s bands of N, O and F, is left out, so its count can be short.", "Energies are from the valence-band top, and states are counted down to −12 eV. A shell may have gaps between its marks, so its centre is a mean and needn't be a level. Weight in a distant band can pull a mark far out, and the centre too.", "The shares of the highest filled and the lowest empty state are means over any states that are degenerate with them. Those within 0.3 eV can differ, since a flatter band nearby can outweigh that state.", "The empty d shell of Ca is projected on for the shares, and not for the counts.", "The d shell of Ca is wide enough to take in part of the neighbours' states, so its weight in the filled states can be too high.", "The remaining notes are on the crystal's structure and ground state.", "A real form can lie above another if it is made at high pressure or temperature. DFT can also misrank two forms, as r²SCAN puts rutile above anatase, and hcp Co above bcc.", "The gap in r²SCAN is typically 20 to 30% too narrow, by our tests."], "caution": "Some of these results are doubtful; see the notes after them.", "structure": {"cell": {"a": 6.987, "c": 6.28}, "sites": [["Ca", "3c", 0.5, 0, 0], ["S", "3d", 0.5, 0, 0.5], ["O", "12k", 0.1363, 0.4472, 0.3082]], "relaxed_in": "r²SCAN", "starting_structure": "a measured one from the Crystallography Open Database"}, "values": {"filled_shells": {"S 3p": {"electrons_per_atom": 1.2, "centre_eV": -6.0, "lower_mark_eV": -6.4, "upper_mark_eV": -4.3}, "O 2p": {"electrons_per_atom": 5.0, "centre_eV": -2.7, "lower_mark_eV": -6.5, "upper_mark_eV": -0.4}}, "shares_within_0.3_eV_of_the_valence_band_top_percent": {"O 2p": 98, "Ca 3d": 1, "the rest": 1}, "shares_within_0.3_eV_of_the_conduction_band_bottom_percent": {"Ca 3d": 18, "O 2p": 3, "the rest": 79}, "shares_of_the_highest_filled_state_percent": {"O 2p": 99, "the rest": 1}, "shares_of_the_lowest_empty_state_percent": {"Ca 3d": 15, "O 2p": 2, "the rest": 84}}, "ground_state": {"method": "r²SCAN", "program": "our DFT code", "energy_above_hull_meV_per_atom": 13, "magnetic_order": "none"}, "notes_on_the_results": {"notes": ["The rest of the states lies in shells that aren't named, such as most elements' outer s, or in no orbital, as between the atoms. At the conduction-band bottom it is so large that the named shells are a poor description. Most metals' empty p shells aren't projected on, so their neighbours' counts and shares take in part of that weight.", "The remaining notes are on the crystal's structure and ground state.", "The crystal lies 13 meV per atom above another structure of this formula, a measured one (COD 9017811) in space group Cmcm."]}, "run_times": {"this_property": ["Our DFT code, r²SCAN single point with density of states, 2 runs (18 atoms, 4×4×4 k-mesh, 9×9×9 k-mesh for the density of states): 14 to 16 s each on 16 vCPUs (AMD EPYC).", "Of these, the runs added for the analysis of the shells (methods run: r²SCAN) used 4.3 vCPU-minutes.", "Of these, the runs added for the analysis of the band edges (methods run: r²SCAN) used 3.7 vCPU-minutes.", "A calculation may also rest on runs that weren't added for it."]}}